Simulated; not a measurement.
{"formula": "SnGe3Cl8", "space_group": "P1", "property": "Mössbauer parameters", "of": {"nucleus": "119Sn"}, "method": {"name": "r²SCAN+rVV10", "program": "dft", "known_error": "In our tests its isomer shifts missed 27 measured ones by 0.12 mm/s on average, and its splittings were typically a quarter off, and too large for tin(II)."}, "notes": ["The parameters are for atoms at rest. Velocities are for the γ ray of 23.87 keV. The splitting has the sign of eQVzz, for the excited level's tabulated quadrupole moment Q of −132 mb (Stone, IAEA, INDC(NDS)-0833, 2021).", "The isomer shift is against CaSnO₃ or SnO₂, from the density at the nucleus by a straight line that is fitted to the measured shifts of 27 sites. How well it ranks similar crystals hasn't been tested.", "Spin–orbit coupling is left out, which can move the gradients at and beside Sn. In our tests it moved some heavy elements' by next to nothing, and Bi's in Bi₂Se₃ by over half.", "The remaining notes are on the crystal's structure and ground state.", "The gap of a halide in r²SCAN+rVV10 is typically 25 to 35% too narrow, by our tests."], "caution": "The crystal's structure or ground state is in some doubt; see the notes after the results.", "values": {"sites": {"Sn": {"isomer_shift_mm_per_s": 3.85, "quadrupole_splitting_mm_per_s": 1.45, "Vzz_1e21_V_per_m2": -17.2, "asymmetry": 0.29, "Vzz_axis": "at 21° to its shortest bond (to Cl)"}}}, "structure": {"cell": {"a": 5.571, "b": 8.42, "c": 10.413, "alpha": 116, "beta": 109.23, "gamma": 99.52}, "sites": [["Sn", "1a", 0, 0, 0], ["Ge", "1a", 0.0113, 0.1222, 0.5486], ["Ge", "1a", 0.3403, 0.6025, 0.9671], ["Ge", "1a", 0.3751, 0.775, 0.531], ["Cl", "1a", -0.0598, 0.0802, 0.3041], ["Cl", "1a", 0.1943, 0.3067, 0.9242], ["Cl", "1a", 0.1855, 0.4614, 0.6729], ["Cl", "1a", 0.4548, 0.711, 0.3154], ["Cl", "1a", 0.4792, 0.1139, 0.6247], ["Cl", "1a", 0.5066, 0.9533, 0.9146], ["Cl", "1a", 0.8328, 0.8158, 0.6785], ["Cl", "1a", 0.9126, 0.6471, -0.0556]], "relaxed_in": "r²SCAN+rVV10", "starting_structure": "a calculated one from the Alexandria database"}, "ground_state": {"method": "r²SCAN+rVV10", "program": "dft", "energy_above_hull_meV_per_atom": 80, "magnetic_order": "none"}, "notes_on_the_results": {"notes": ["By Löwdin's projections, Sn's valence shell holds 1.89 s and 1.36 p electrons, of which the p orbital along the axis of Vzz holds 0.54 electrons, and the two across it 0.41 each on average. These counts move charge from anions to cations, so they compare only between sites with like neighbours, and to about 0.03 electron. In our tests an imbalance of under 0.2 electron followed the gradient poorly. In a few test crystals an s electron was worth about +3.6 mm/s of shift, and a p electron −0.4.", "The remaining notes are on the crystal's structure and ground state.", "The crystal's relaxation moved far from the starting structure."]}, "run_times": {"this_property": ["r²SCAN+rVV10 single point with electric field gradients (12 atoms, 112 k-points): 33 s on 16 vCPUs (Intel Xeon).", "r²SCAN+rVV10 single point (12 atoms, 112 k-points): 30 s on 16 vCPUs (Intel Xeon).", "Together these used 17 vCPU-minutes."]}}